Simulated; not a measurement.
{"series": "Responses to fields and strains: Fluorite oxides with 4 Ti on cation sites, in a cell of 32 formula units, stress-free", "what_changes": "the host", "about": "These values are gathered from the members' own records, and the series may have further members that aren't given here. A pair of members is compared in the methods that have both. The methods disagree on it if two put it in opposite orders, each by more than any stated margin, and it's otherwise too close to tell if one is within that margin. Signs are counted likewise. A percentage is null where the mean size is within the margin. Agreement between methods doesn't show that they're right.", "quantities": [{"quantity": "the polar phase's mean static permittivity", "methods_and_checks": ["DFT, for one domain at 0 K, from structures that the learned potential PET-MAD proposed. Each functional has its own relaxations. Against measurements, the static permittivity of stress-free cells in r²SCAN+rVV10 had errors of −31 to +145% (8 values) in HfO2 and its alloys and −11 to +27% (6 values) in ZrO2 and its alloys."], "members": [{"member": "Hf0.5Zr0.5O2", "r²SCAN+rVV10": 27.7, "r²SCAN": 29.3, "PBEsol": 29.2, "LDA": 26.3, "HSE06": 31.9}, {"member": "HfO2", "r²SCAN+rVV10": 25.2, "r²SCAN": 27.0, "PBEsol": 26.8, "LDA": 24.5, "HSE06": 28.0}, {"member": "ZrO2", "r²SCAN+rVV10": 31.0, "r²SCAN": 33.4, "PBEsol": 32.0, "LDA": 28.4, "HSE06": 34.5}], "agreement": {"margin": 0.3, "all methods": {"on_each_member's_sign": {"agree": 3, "disagree": 0}, "on_each_pair's_order": {"agree": 3, "disagree": 0}}, "r²SCAN against r²SCAN+rVV10": {"on_each_member's_sign": {"agree": 3, "disagree": 0}, "on_each_pair's_order": {"agree": 3, "disagree": 0}, "mean_difference": 1.93, "mean_absolute_difference_as_percent_of_the_mean_size": 6.9, "mean_absolute_difference_in_changes_between_members_as_percent_of_their_mean_size": 13.8}, "PBEsol against r²SCAN+rVV10": {"on_each_member's_sign": {"agree": 3, "disagree": 0}, "on_each_pair's_order": {"agree": 3, "disagree": 0}, "mean_difference": 1.37, "mean_absolute_difference_as_percent_of_the_mean_size": 4.9, "mean_absolute_difference_in_changes_between_members_as_percent_of_their_mean_size": 10.3}, "LDA against r²SCAN+rVV10": {"on_each_member's_sign": {"agree": 3, "disagree": 0}, "on_each_pair's_order": {"agree": 3, "disagree": 0}, "mean_difference": -1.57, "mean_absolute_difference_as_percent_of_the_mean_size": 5.6, "mean_absolute_difference_in_changes_between_members_as_percent_of_their_mean_size": 32.8}, "HSE06 against r²SCAN+rVV10": {"on_each_member's_sign": {"agree": 3, "disagree": 0}, "on_each_pair's_order": {"agree": 3, "disagree": 0}, "mean_difference": 3.5, "mean_absolute_difference_as_percent_of_the_mean_size": 12.5, "mean_absolute_difference_in_changes_between_members_as_percent_of_their_mean_size": 24.1}}}, {"quantity": "the polar phase's e33, in C/m²", "methods_and_checks": ["DFT, for one domain at 0 K, from structures that the learned potential PET-MAD proposed. Each functional has its own relaxations. Signs are for an axis along the polarisation, as counted from the fluorite structure. This quantity wasn't checked against measurements in HfO2 or ZrO2."], "members": [{"member": "Hf0.5Zr0.5O2", "r²SCAN+rVV10": -2.23, "r²SCAN": -2.26, "PBEsol": -2.06, "LDA": -1.85, "HSE06": -3.11}, {"member": "HfO2", "r²SCAN+rVV10": -1.84, "r²SCAN": -2.1, "PBEsol": -1.74, "LDA": -1.57, "HSE06": -2.56}, {"member": "ZrO2", "r²SCAN+rVV10": -2.85, "r²SCAN": -2.67, "PBEsol": -2.51, "LDA": -2.15, "HSE06": -3.21}], "agreement": {"margin": 0.015, "all methods": {"on_each_member's_sign": {"agree": 3, "disagree": 0}, "on_each_pair's_order": {"agree": 3, "disagree": 0}}, "r²SCAN against r²SCAN+rVV10": {"on_each_member's_sign": {"agree": 3, "disagree": 0}, "on_each_pair's_order": {"agree": 3, "disagree": 0}, "mean_difference": -0.0367, "mean_absolute_difference_as_percent_of_the_mean_size": 6.8, "mean_absolute_difference_in_changes_between_members_as_percent_of_their_mean_size": 43.6}, "PBEsol against r²SCAN+rVV10": {"on_each_member's_sign": {"agree": 3, "disagree": 0}, "on_each_pair's_order": {"agree": 3, "disagree": 0}, "mean_difference": 0.203, "mean_absolute_difference_as_percent_of_the_mean_size": 8.8, "mean_absolute_difference_in_changes_between_members_as_percent_of_their_mean_size": 23.8}, "LDA against r²SCAN+rVV10": {"on_each_member's_sign": {"agree": 3, "disagree": 0}, "on_each_pair's_order": {"agree": 3, "disagree": 0}, "mean_difference": 0.45, "mean_absolute_difference_as_percent_of_the_mean_size": 19.5, "mean_absolute_difference_in_changes_between_members_as_percent_of_their_mean_size": 42.6}, "HSE06 against r²SCAN+rVV10": {"on_each_member's_sign": {"agree": 3, "disagree": 0}, "on_each_pair's_order": {"agree": 3, "disagree": 0}, "mean_difference": -0.653, "mean_absolute_difference_as_percent_of_the_mean_size": 28.3, "mean_absolute_difference_in_changes_between_members_as_percent_of_their_mean_size": 51.5}}}, {"quantity": "the polar phase's d33 with its plane clamped, in pm/V", "methods_and_checks": ["DFT, for one domain at 0 K, from structures that the learned potential PET-MAD proposed. Each functional has its own relaxations. Signs are for an axis along the polarisation, as counted from the fluorite structure. This quantity wasn't checked against measurements in HfO2 or ZrO2."], "members": [{"member": "Hf0.5Zr0.5O2", "note": "Its own record lists a doubt. The polar phase's softest strain has a modulus of 75 GPa in r²SCAN+rVV10, 64 GPa in r²SCAN, 69 GPa in PBEsol, 83 GPa in LDA and 47 GPa in HSE06, so the constants d that involve it are uncertain.", "r²SCAN+rVV10": -6.18, "r²SCAN": -6.26, "PBEsol": -5.93, "LDA": -4.92, "HSE06": -9.17}, {"member": "HfO2", "r²SCAN+rVV10": -4.8, "r²SCAN": -5.69, "PBEsol": -4.78, "LDA": -3.99, "HSE06": -6.94}, {"member": "ZrO2", "note": "Its own record lists a doubt. The polar phase's softest strain has a modulus of 66 GPa in r²SCAN+rVV10, 55 GPa in r²SCAN, 62 GPa in PBEsol, 78 GPa in LDA and 40 GPa in HSE06, so the constants d that involve it are uncertain.", "r²SCAN+rVV10": -8.62, "r²SCAN": -7.67, "PBEsol": -7.77, "LDA": -6.0, "HSE06": -9.13}], "agreement": {"margin": 0.05, "all methods": {"on_each_member's_sign": {"agree": 3, "disagree": 0}, "on_each_pair's_order": {"agree": 2, "disagree": 0, "too_close_to_tell": 1}}, "r²SCAN against r²SCAN+rVV10": {"on_each_member's_sign": {"agree": 3, "disagree": 0}, "on_each_pair's_order": {"agree": 3, "disagree": 0}, "mean_difference": -0.00667, "mean_absolute_difference_as_percent_of_the_mean_size": 9.8, "mean_absolute_difference_in_changes_between_members_as_percent_of_their_mean_size": 48.2}, "PBEsol against r²SCAN+rVV10": {"on_each_member's_sign": {"agree": 3, "disagree": 0}, "on_each_pair's_order": {"agree": 3, "disagree": 0}, "mean_difference": 0.373, "mean_absolute_difference_as_percent_of_the_mean_size": 5.7, "mean_absolute_difference_in_changes_between_members_as_percent_of_their_mean_size": 21.7}, "LDA against r²SCAN+rVV10": {"on_each_member's_sign": {"agree": 3, "disagree": 0}, "on_each_pair's_order": {"agree": 3, "disagree": 0}, "mean_difference": 1.56, "mean_absolute_difference_as_percent_of_the_mean_size": 23.9, "mean_absolute_difference_in_changes_between_members_as_percent_of_their_mean_size": 47.4}, "HSE06 against r²SCAN+rVV10": {"on_each_member's_sign": {"agree": 3, "disagree": 0}, "on_each_pair's_order": {"agree": 2, "disagree": 0, "too_close_to_tell": 1}, "mean_difference": -1.88, "mean_absolute_difference_as_percent_of_the_mean_size": 28.8, "mean_absolute_difference_in_changes_between_members_as_percent_of_their_mean_size": 64.9}}}, {"quantity": "the tetragonal phase's mean static permittivity", "methods_and_checks": ["DFT, for one domain at 0 K, from structures that the learned potential PET-MAD proposed. Each functional has its own relaxations. Against measurements, the static permittivity of stress-free cells in r²SCAN+rVV10 had errors of −31 to +145% (8 values) in HfO2 and its alloys and −11 to +27% (6 values) in ZrO2 and its alloys."], "members": [{"member": "Hf0.5Zr0.5O2", "note": "In every method the tetragonal cell has distorted with the cell's own period, and only 46 to 75% of the Hf and Zr that could have eight bonds keep them. That can halve its permittivity.", "r²SCAN+rVV10": 62.0, "PBEsol": 53.5, "HSE06": 46.7}, {"member": "HfO2", "note": "In every method the tetragonal cell has distorted with the cell's own period, and only 32 to 54% of the Hf and Zr that could have eight bonds keep them. That can halve its permittivity. In r²SCAN+rVV10 the tetragonal cell would deform if it were wholly free, so its permittivity is only that of a held cell. The other methods weren't tested for that. The tetragonal phase's ions don't respond linearly to fields of ±1 MV/cm in r²SCAN+rVV10, so its linear values may hold only for much smaller ones. The tetragonal phase's atoms moved further after its cell was relaxed, which leaves a stress of 0.5 GPa in r²SCAN+rVV10.", "PBEsol": 48.9, "LDA": 35.1, "HSE06": 40.9}, {"member": "ZrO2", "note": "In r²SCAN, PBEsol and HSE06 the tetragonal cell has distorted with the cell's own period, and only 61 to 79% of the Hf and Zr that could have eight bonds keep them. That can halve its permittivity.", "r²SCAN+rVV10": 49.7, "r²SCAN": 52.9, "PBEsol": 52.5, "LDA": 51.6, "HSE06": 52.4}]}, {"quantity": "the monoclinic phase's mean static permittivity", "methods_and_checks": ["DFT, for one domain at 0 K, from structures that the learned potential PET-MAD proposed. Each functional has its own relaxations. Against measurements, the static permittivity of stress-free cells in r²SCAN+rVV10 had errors of −31 to +145% (8 values) in HfO2 and its alloys and −11 to +27% (6 values) in ZrO2 and its alloys."], "members": [{"member": "Hf0.5Zr0.5O2", "r²SCAN+rVV10": 21.0, "r²SCAN": 21.3, "PBEsol": 21.7, "LDA": 20.6, "HSE06": 20.8}, {"member": "HfO2", "r²SCAN+rVV10": 19.8, "r²SCAN": 20.1, "PBEsol": 20.6, "LDA": 19.6, "HSE06": 19.6}, {"member": "ZrO2", "r²SCAN+rVV10": 22.4, "r²SCAN": 22.6, "PBEsol": 22.9, "LDA": 21.7, "HSE06": 21.9}], "agreement": {"margin": 0.2, "all methods": {"on_each_member's_sign": {"agree": 3, "disagree": 0}, "on_each_pair's_order": {"agree": 3, "disagree": 0}}, "r²SCAN against r²SCAN+rVV10": {"on_each_member's_sign": {"agree": 3, "disagree": 0}, "on_each_pair's_order": {"agree": 3, "disagree": 0}, "mean_difference": 0.267, "mean_absolute_difference_as_percent_of_the_mean_size": 1.3, "mean_absolute_difference_in_changes_between_members_as_percent_of_their_mean_size": 3.8}, "PBEsol against r²SCAN+rVV10": {"on_each_member's_sign": {"agree": 3, "disagree": 0}, "on_each_pair's_order": {"agree": 3, "disagree": 0}, "mean_difference": 0.667, "mean_absolute_difference_as_percent_of_the_mean_size": 3.2, "mean_absolute_difference_in_changes_between_members_as_percent_of_their_mean_size": 11.5}, "LDA against r²SCAN+rVV10": {"on_each_member's_sign": {"agree": 3, "disagree": 0}, "on_each_pair's_order": {"agree": 3, "disagree": 0}, "mean_difference": -0.433, "mean_absolute_difference_as_percent_of_the_mean_size": 2.1, "mean_absolute_difference_in_changes_between_members_as_percent_of_their_mean_size": 19.2}, "HSE06 against r²SCAN+rVV10": {"on_each_member's_sign": {"agree": 3, "disagree": 0}, "on_each_pair's_order": {"agree": 3, "disagree": 0}, "mean_difference": -0.3, "mean_absolute_difference_as_percent_of_the_mean_size": 1.4, "mean_absolute_difference_in_changes_between_members_as_percent_of_their_mean_size": 11.5}}}]}